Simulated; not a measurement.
{"material": "amorphous C₅₇H₄₃ at 1.752 g/cm³", "nominal_atomic_percent": {"C": 57.0, "H": 43.0}, "how_its_cells_were_made": "Learned potentials (NEPs) cooled 6 melts of about 144 atoms (starting temperature 4000 K) at 8.8 K/ps, at the stated density. Of several coolings of each, the amorphous one of lowest energy was annealed by the learned potential PET-MAD. The amorphous ones were 6 from NEP89. VASP, in r²SCAN+rVV10 without spin, then relaxed each glass's atoms at 0 K. Springs hindered gas molecules from forming while it was hot. The density is an input. So fast a quench leaves far more dangling bonds than a real film has, and the composition may really crystallise or unmix.", "cell": "Number 5 of 6. One cell's values scatter about the glass's.", "atoms_in_the_cell": {"C": 83, "H": 62}, "structure": {"method": "A learned potential's quench, last relaxed in r²SCAN+rVV10 by our DFT code.", "cubic_cell_side_angstrom": 10.014, "positions_angstrom": {"C": [[0.93, 7.02, 4.12], [5.61, 5.75, 7.81], [6.87, 1.1, 1.44], [0.81, 1.21, 4.73], [8.86, 2.89, 7.79], [3.97, 4.11, 6.98], [8.72, 6.6, 0.27], [6.34, 0.89, 7.9], [2.02, 4.42, 8.69], [5.53, 1.18, 5.2], [2.48, 2.52, 5.78], [4.65, 7.66, 5.15], [2.98, 0.04, 9.06], [1.45, 5.49, 8.01], [6.95, 6.13, 7.81], [7.62, 4.23, 3.07], [8.75, 2.73, 6.33], [4.17, 3.49, 2.04], [4.93, 8.83, 8.14], [1.85, 2.17, 4.58], [7.35, 4.57, 0.56], [5.48, 3.96, 2.0], [0.4, 7.69, 8.32], [7.85, 5.52, 6.95], [0.17, 4.62, 0.31], [1.98, 9.66, 7.99], [9.65, 6.92, 3.36], [8.23, 4.56, 1.79], [4.97, 0.07, 6.02], [4.07, 9.06, 9.36], [4.08, 3.51, 9.54], [4.15, 3.72, 4.5], [3.85, 7.88, 0.29], [9.56, 4.14, 1.47], [8.66, 9.45, 4.97], [4.38, 9.19, 0.84], [4.85, 6.78, 0.01], [9.36, 8.44, 8.88], [5.47, 3.56, 9.58], [4.07, 9.08, 5.32], [1.63, 8.33, 8.04], [5.17, 4.85, 6.79], [8.2, 3.57, 5.41], [3.28, 0.0, 1.38], [3.54, 3.29, 3.3], [7.76, 5.89, 1.12], [5.32, 9.99, 7.3], [6.07, 3.99, 0.72], [6.65, 8.47, 3.87], [5.51, 7.49, 3.91], [8.39, 3.46, 3.97], [9.67, 1.37, 3.95], [0.74, 0.32, 5.84], [1.6, 0.58, 6.98], [2.26, 2.72, 3.33], [7.4, 4.69, 5.93], [2.08, 3.35, 0.94], [2.53, 7.27, 0.7], [9.39, 2.68, 3.38], [7.53, 8.48, 5.1], [5.48, 4.16, 4.45], [2.26, 1.79, 6.94], [0.47, 6.29, 8.6], [7.51, 8.85, 0.45], [9.73, 5.82, 9.69], [2.4, 0.32, 0.42], [3.48, 3.37, 0.81], [8.55, 7.94, 9.88], [6.2, 4.21, 3.2], [3.5, 3.52, 5.78], [1.49, 2.94, 2.15], [4.63, 6.19, 8.69], [3.36, 3.99, 8.37], [7.97, 0.21, 0.89], [9.7, 9.43, 5.88], [0.97, 0.59, 0.61], [0.1, 3.18, 2.29], [1.96, 7.64, 3.17], [1.39, 4.04, 9.93], [1.32, 5.66, 4.65], [6.01, 4.61, 5.68], [8.63, 0.48, 4.05], [2.45, 6.67, 2.1]], "H": [[3.82, 9.49, 4.35], [1.93, 5.85, 7.11], [2.81, 2.1, 7.81], [8.75, 0.1, 1.64], [2.45, 7.7, 8.36], [9.64, 8.71, 6.67], [9.19, 1.83, 5.97], [7.3, 2.04, 1.77], [6.39, 1.85, 7.39], [7.92, 7.48, 5.31], [5.84, 8.28, 8.37], [6.15, 1.07, 8.95], [6.34, 0.66, 2.28], [0.82, 7.7, 4.97], [8.91, 5.66, 7.07], [0.44, 9.7, 0.29], [7.95, 3.29, 8.23], [9.29, 7.91, 3.06], [3.13, 8.99, 5.86], [5.89, 7.08, 0.12], [1.35, 4.92, 3.85], [4.89, 7.62, 3.01], [5.05, 1.28, 4.23], [9.84, 6.36, 2.45], [6.61, 1.06, 5.05], [2.36, 6.46, 10.01], [5.36, 9.22, 1.27], [5.89, 6.47, 3.88], [7.74, 0.67, 3.48], [5.26, 7.41, 6.01], [8.86, 6.4, 3.91], [7.87, 4.33, 9.66], [3.61, 6.18, 8.34], [0.72, 0.74, 1.65], [4.34, 8.16, 7.52], [7.03, 8.35, 1.29], [0.58, 1.42, 0.01], [7.04, 6.42, 1.72], [0.58, 5.29, 5.38], [3.52, 0.94, 8.76], [7.34, 0.43, 7.81], [7.3, 6.89, 8.49], [1.76, 5.83, 2.04], [6.1, 1.33, 0.7], [3.11, 0.15, 2.44], [4.69, 5.99, 0.76], [5.43, 2.12, 5.73], [6.04, 3.58, 8.67], [9.09, 1.93, 8.26], [2.8, 8.04, 3.73], [3.4, 6.22, 2.4], [1.7, 7.96, 0.57], [9.29, 9.49, 8.63], [6.95, 8.75, 5.99], [7.29, 8.28, 3.01], [8.43, 0.74, 0.05], [3.84, 6.93, 5.14], [2.29, 5.66, 5.13], [1.48, 8.5, 2.7], [6.23, 9.46, 3.72], [9.67, 3.57, 8.05], [6.73, 9.0, 9.72]]}}, "density": {"method": "It's an input.", "g_per_cm3": 1.75}, "pressure": {"method": "The static pressure at that density, in r²SCAN+rVV10 by our DFT code.", "known_error": "It was within 1.5 GPa of VASP's in 19 films. It depends on the quench, and isn't a prediction of a deposited film's stress.", "gpa": 6.3}, "thermal_conductivity": {"method": "Calculated by the harmonic theory of Allen and Feldman, in r²SCAN+rVV10 without spin, by our plane-wave PAW DFT code. That relaxed the cell's atoms again at its volume, to 0.003 eV/Å, and found its force constants by perturbation theory, at 500 eV and the k-point (¼, ¼, ¼). They were interpolated to 4×4×4 wavevectors. The long-ranged forces of the Born charges are left out in this cell, where the filled and empty levels at that k-point, which may be a defect's, lie within 0.5 eV, and the levels there are smeared by 0.05 eV. A mode's diffusivity sums its couplings to the others by the heat flux, and we gave that sum's delta function a Gaussian's standard deviation of 2.5 meV, which is four spacings of the lower half of the modes. The modes have Bose–Einstein statistics, and the structure is frozen at every temperature. Anharmonicity, the long free paths of sound waves, any electrons' heat and a film's interfaces are left out.", "known_error": "It failed its check, and can read far too low. For 17 films of silicon nitride, silicon and carbon at room temperature, it gave a median 0.7 of the measured value, and 0.4 to 1.0 for eight in ten. It told them apart no better than one constant does. Hydrogenated silicon came out at a third of the measured value, and a bulk diamond-like carbon at under a tenth. Three carbon films read 0.8 to 1.5 at room temperature, and 0.4 to 0.9 at 100 K.", "at_300_k_w_per_m_k": 0.958, "along_x_y_and_z_at_300_k_w_per_m_k": [1.22, 0.621, 1.03], "by_temperature_w_per_m_k": {"100 K": 0.334, "150 K": 0.52, "200 K": 0.687, "250 K": 0.832, "300 K": 0.958, "400 K": 1.16, "500 K": 1.3, "600 K": 1.4}}, "run_times": ["r²SCAN+rVV10 relaxation, perturbation theory and Allen–Feldman sums in our DFT code (145 atoms): 652 s on 16 vCPUs (AMD EPYC)."]}